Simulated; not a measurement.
{"formula": "CeN", "space_group": "Fm-3m", "property": "relaxed structure and ground state", "method": {"name": "r²SCANh", "program": "dft", "in_general": "The crystal is relaxed with density functional theory in a plane-wave PAW code, using r²SCANh, a hybrid of r²SCAN with a tenth of exact exchange, with spin. DFT starts from a learned potential's guess (PET-MAD or PET-OMat) where that lies near the starting structure, and from the starting structure too where the guess goes far. A few collinear magnetic orders are tried wherever a moment survives, and the relaxation keeps the starting symmetry unless such an order lowers it. All this is at 0 K, for perfectly ordered crystals, without zero-point energy, spin–orbit coupling, a Hubbard U or long-range dispersion forces. Here r²SCAN relaxes each crystal first and searches its magnetic orders. r²SCANh then relaxes it again on a coarser k-mesh, and its energy is corrected to the usual mesh by the change that r²SCAN shows between the two. That leaves an error of about 2 meV per atom in an insulator, and up to 20 in a metal. Where both functionals give a crystal no moments and a gap of over 0.15 eV, and r²SCAN shows that the coarser mesh displaces its structure, that is corrected in the same way.", "caveats": ["Elemental Ce has several states of the f electrons in r²SCANh, and we haven't checked that the lowest is found. So a formation energy is less sure than usual."]}, "notes": ["Ce's 4f electrons are in the valence. Functionals often place such levels poorly, and we haven't tested r²SCANh on them.", "r²SCANh began from r²SCAN's result, and ran on a coarser k-mesh. Its energy is corrected to the usual mesh by the change that r²SCAN shows between the two, which in a metal leaves it uncertain by 5 to 20 meV per atom.", "Elemental Ce has several states of the f electrons in r²SCANh, and we haven't checked that the lowest is found. So a formation energy is less sure than usual."], "structure": {"cell": {"a": 5.151}, "sites": [["Ce", "4a", 0, 0, 0], ["N", "4b", 0.5, 0.5, 0.5]], "relaxed_in": "r²SCANh", "starting_structure": "a measured one from the Crystallography Open Database", "before_relaxation": {"space_group": "Fm-3m", "cell": {"a": 5.011}, "sites": [["Ce", "4a", 0, 0, 0], ["N", "4b", 0.5, 0.5, 0.5]]}}, "values": {"volume_Å3_per_atom": 17.09, "density_g_per_cm3": 7.49, "formation_energy_eV_per_atom": -1.728, "band_gap_eV": 0.0, "magnetic_order": "ferromagnetic", "net_spin_moment_μB_per_formula_unit": 0.96, "largest_atomic_spin_moment_μB": 0.84}, "measured": ["Measured at an unlisted temperature: a = 5.011 Å (Wyckoff, Crystal Structures, volume 1, 1963; COD 9008612). The relaxed volume is 8.6% larger."], "notes_on_the_results": {"notes": ["Relaxed CeN: space group Fm-3m, 2 atoms in the primitive cell, 17.09 Å³ per atom, 7.49 g/cm³", "Neighbours: Ce has 6 N at 2.58 Å and 12 Ce at 3.64 Å [CeN₆ octahedron]. N has 6 Ce at 2.58 Å.", "Formation energy: −1.728 eV per atom, from double hcp Ce (space group P6_3/mmc, ferrimagnetic in the lowest state that our search found in r²SCANh; r²SCANh puts this form 228 meV per atom lower than fcc Ce) and N₂ molecules.", "Magnetism: ferromagnetic, with a net moment of 0.96 μB per formula unit (μ₀M = 0.328 T). The pairs that N bridges at over 140° are Ce–N–Ce at 5.15 Å (180°). The moments within atomic spheres, whose radii are about 0.4 of each atom's shortest bond and so grow with it, are Ce 0.84, N −0.05 μB. r²SCAN searched the magnetic orders from seven collinear starts, and its best with opposed spins was then relaxed in r²SCANh too. In r²SCANh that lies 0.3 meV per Ce above parallel spins, give or take 40 on these k-meshes, which is too little to rank them. In r²SCAN itself, the best order with opposed spins lies 2.7 meV per Ce above parallel spins.", "r²SCAN had relaxed the crystal to 16.39 Å³ per atom.", "Band gap (r²SCANh): none, so it is a metal. The run keeps the crystal's symmetry, so it would miss a gap that needs orbitals or charges to order."]}, "run_times": {"this_calculation": ["r²SCAN single point, 14 runs: from 2 s (2 atoms, 12×12×12 k-mesh, light settings) to 64 s (8 atoms, 432 k-points, spin-polarised, light settings) on 4 vCPUs, summing to 4.3 min.", "r²SCAN single point, 3 runs (8 atoms, spin-polarised): from 34 s to 50 s (both of those: 800 k-points) on 16 vCPUs, summing to 2.2 min.", "r²SCAN relaxation, 3 runs (2 atoms, spin-polarised): from 25 s (19×19×19 k-mesh, 4 steps) to 42 s (14×14×14 k-mesh, 5 steps) on 4 vCPUs, summing to 98 s.", "r²SCAN relaxation (4 atoms, 4,000 k-points, spin-polarised, 5 steps): 89 s on 16 vCPUs (Intel Xeon).", "r²SCAN+U single point, 17 runs: from 1 s (2 atoms, 7×7×7 k-mesh, light settings) to 40 s (8 atoms, 432 k-points, spin-polarised) on 4 vCPUs, summing to 2.3 min.", "r²SCAN+U search for the lowest filling of the orbitals, 2 runs (spin-polarised, light settings): 2 s (2 atoms, 4×4×4 k-mesh) and 4 s (8 atoms, 16 k-points) on 4 vCPUs (AMD EPYC).", "r²SCANh single point, 4 runs (spin-polarised): from 71 s (2 atoms, 12×12×12 k-mesh) to 7.2 min (8 atoms, 432 k-points) on 16 vCPUs, summing to 15 min.", "PBEsol+U single point, 4 runs (spin-polarised): from 2 s (2 atoms, 4×4×4 k-mesh) to 19 s (8 atoms, 16 k-points) on 4 vCPUs, summing to 37 s.", "PBEsol+U search for the lowest filling of the orbitals (2 atoms, 4×4×4 k-mesh, spin-polarised, light settings): 8 s on 4 vCPUs (AMD EPYC).", "r²SCANh relaxation, 2 runs (spin-polarised): 3.5 min (2 atoms, 12×12×12 k-mesh, 4 steps) and 19 min (8 atoms, 432 k-points, 5 steps) on 16 vCPUs (AMD EPYC).", "Together these used 12 vCPU-hours."]}}